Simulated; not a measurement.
{"formula": "CaNiO3", "space_group": "P6_3mc", "property": "piezoelectric response", "method": {"name": "r²SCAN+U (U = 2.4 eV on Ni), from the Berry phases and stresses of strained cells, the Born charges and the vibrations at Γ, at 0 K", "program": "dft", "known_error": "In our tests of r²SCAN on three crystals like wurtzite, d₃₃ was 2 to 20% from the measured one, and a soft crystal's coefficients, or those whose electrons' and atoms' parts largely cancel, can be much further off."}, "notes": ["The remaining notes are on the crystal's structure and ground state.", "In a compound of low-spin Fe, Co or Ni without moments, the gap in r²SCAN+U can be too wide as well as too narrow."], "caution": "The crystal's structure or ground state is in some doubt; see the notes after the results.", "values": {"largest_longitudinal_e_C_per_m2": null, "largest_longitudinal_d_pC_per_N": null, "largest_shear_d_pC_per_N": null, "size_of_hydrostatic_d_pC_per_N": null, "largest_longitudinal_g_mV_m_per_N": null, "largest_thickness_coupling_k2_percent": null, "largest_shear_thickness_coupling_k2_percent": null, "largest_clamped_film_e31f_C_per_m2": null, "largest_harvesting_figure_GPa": null, "e_C_per_m2": null, "d_pC_per_N": null}, "structure": {"cell": {"a": 5.205, "c": 4.783}, "sites": [["Ca", "2b", "1/3", "2/3", 0], ["Ni", "2a", 0, 0, 0.1343], ["O", "6c", 0.1569, 0.8431, 0.3804]], "relaxed_in": "r²SCAN+U (U = 2.4 eV on Ni)", "starting_structure": "a calculated one from the Materials Project"}, "ground_state": {"method": "r²SCAN+U", "program": "dft", "energy_above_hull_meV_per_atom": 66, "magnetic_order": "none"}, "notes_on_the_results": {"notes": ["No reliable coefficients were found. A vibration at Γ is imaginary, at 156i cm⁻¹, so in r²SCAN+U the crystal would distort, unless zero-point motion or heat holds it. The response to a strain is given only at a minimum. That vibration's kinetic energy is 100% O. Moving the atoms along the vibration at 156i cm⁻¹ would lower the space group to P6_3.", "The remaining notes are on the crystal's structure and ground state.", "The crystal's relaxation moved far from the starting structure.", "Another structure of this formula, one from our own calculations in space group P6_322, lies 55 meV per atom below the crystal."]}, "run_times": {"this_property": ["r²SCAN+U DFPT Γ-point phonons, permittivity and Born charges with their ground state (10 atoms, 150 k-points, 6×6×6 k-mesh for the field's response in a reduced basis, 800-point k-mesh for the sum of the electric susceptibility): 3.6 min on 16 vCPUs (AMD EPYC)."]}}